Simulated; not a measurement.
{"formula": "TiMo2C2", "space_group": "C2/c", "property": "electric field gradients and quadrupole couplings", "method": {"name": "r²SCAN", "program": "dft", "known_error": "In our tests on 74 crystals, 83 quadrupole couplings of various elements lay typically 10% from the measured ones, and within 25% four times in five, though small ones can be far off."}, "notes": ["The gradients are for atoms at rest. Vzz is the tensor's principal value of largest size. A coupling is the size of eQVzz/h, for the isotope's tabulated quadrupole moment Q (Stone, IAEA, INDC(NDS)-0833, 2021). A site's number counts its element's sites in the structure's order."], "caution": "Some of these results are doubtful; see the notes after them.", "values": {"sites": {"Ti": {"Vzz_1e21_V_per_m2": -2.48, "asymmetry": 0.26, "Vzz_axis": "towards a neighbouring C", "isotope": "49Ti", "quadrupole_coupling_size_MHz": 14.8, "highest_NQR_line_MHz": 3.15}, "Mo1": {"Vzz_1e21_V_per_m2": -4.91, "asymmetry": 0.52, "isotope": "95Mo", "quadrupole_coupling_size_MHz": 2.61, "highest_NQR_line_MHz": 0.748}, "Mo2": {"Vzz_1e21_V_per_m2": 7.49, "asymmetry": 0.56, "isotope": "95Mo", "quadrupole_coupling_size_MHz": 3.98, "highest_NQR_line_MHz": 1.13}, "C": {"Vzz_1e21_V_per_m2": -0.31, "asymmetry": 0.58}}}, "structure": {"cell": {"a": 5.291, "b": 8.955, "c": 5.257, "beta": 110.03}, "sites": [["Ti", "4e", 0, 0.0796, 0.25], ["Mo", "4e", 0, 0.4257, 0.25], ["Mo", "4e", 0, 0.7495, 0.25], ["C", "8f", 0.2453, 0.0808, 0.9975]], "relaxed_in": "r²SCAN", "starting_structure": "a calculated one from the Alexandria database"}, "ground_state": {"method": "r²SCAN", "program": "dft", "energy_above_hull_meV_per_atom": 105, "magnetic_order": "none"}, "notes_on_the_results": {"notes": ["At Mo1, Mo2 and C, a coarser mesh of k-points may change the gradient by up to a quarter, or by 0.04 × 10²¹ V/m² where it is small.", "The remaining notes are on the crystal's structure and ground state.", "The crystal lies 105 meV per atom above another structure of this formula, one from our own calculations in space group P-3m1."]}, "run_times": {"this_property": ["r²SCAN single point with electric field gradients, 2 runs (10 atoms): 16 s (12×12×12 k-mesh) and 33 s (3,402 k-points) on 16 vCPUs (AMD EPYC)."]}}